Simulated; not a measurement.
{"formula": "LiMnP", "space_group": "P4/nmm", "property": "effective masses", "method": {"name": "r²SCAN without spin–orbit coupling or phonons, as the bare bands' conductivity masses, averaged over each edge's carriers at 300 K", "program": "The DFT code and BoltzTraP2 26.3.1", "known_error": "We have no test on magnets, whose masses depend strongly on the functional."}, "notes": ["A carrier's mass is the harmonic mean over directions.", "The distance to the next band is the least at one k-point, among the states within 0.1 eV of the edge.", "The moments are held in their order, which a real crystal may have lost at 300 K. Another order, even of nearly the same energy, can halve or double a heavy mass.", "Coordinates of k are in the reciprocal axes of the conventional cell.", "The remaining notes are on the crystal's structure and ground state.", "r²SCAN can choose the wrong magnetic order, or give one to a crystal that really has none."], "caution": "Some of these results are doubtful; see the notes after them.", "values": {"electron_mass_mₑ": 2.2, "electron_masses_by_direction_mₑ": {"in the ab plane": 1.7, "along c": 6.2}, "electron_density_of_states_mass_mₑ": 6.7, "effective_density_of_conduction_states_at_300_K_per_cm3": 4.3e+20, "conduction_bottom_at": "near k = (0.45, 0.45, 0)", "distance_to_the_next_conduction_band_of_its_spin_eV": 0.0, "hole_mass_mₑ": 1.0, "hole_masses_by_direction_mₑ": {"in the ab plane": 0.72, "along c": 5.2}, "hole_density_of_states_mass_mₑ": 2.6, "effective_density_of_valence_states_at_300_K_per_cm3": 1.1e+20, "valence_top_at": "Γ", "distance_to_the_next_valence_band_of_its_spin_eV": 0.0}, "structure": {"origin_choice": 2, "cell": {"a": 3.899, "c": 6.225}, "sites": [["Li", "2c", 0.25, 0.25, 0.3583], ["Mn", "2a", 0.75, 0.25, 0], ["P", "2c", 0.25, 0.25, 0.7695]], "relaxed_in": "r²SCAN", "starting_structure": "a calculated one from the Materials Project"}, "ground_state": {"method": "r²SCAN", "program": "dft", "energy_above_hull_meV_per_atom": 8, "magnetic_order": "antiferromagnetic"}, "notes_on_the_results": {"notes": ["Two bands of one spin meet at the valence top, to within 5 meV.", "HSE06 puts the conduction bottom at M, so the electrons' masses may differ from these.", "The gap of these bands, 0.65 eV, is well under HSE06's, 1.43, but HSE06 can overstate the gaps of such compounds, so either may be the nearer.", "The remaining notes are on the crystal's structure and ground state.", "The crystal lies 8 meV per atom above another structure of this formula, one from the Materials Project in space group P4/nmm too but with its atoms arranged differently.", "Without a U, the gap in r²SCAN of a compound with moments on an open d shell can be several times too narrow."]}, "run_times": {"this_property": ["r²SCAN single point with band energies, 2 runs (6 atoms, 384 k-points, spin-polarised): 10 s (bands at 2 k-points) and 16 s (bands at 72 k-points) on 4 vCPUs (Intel Xeon).", "r²SCAN single point with band energies, 5 runs (6 atoms, 384 k-points, spin-polarised): from 6 s (bands at 250 k-points) to 9 s (bands at 203 k-points) on 16 vCPUs (AMD EPYC), summing to 36 s.", "BoltzTraP2, band interpolation and Boltzmann transport (6 atoms, 10 bands, 768 irreducible k-points): 37 s on 4 vCPUs (Intel Xeon).", "Together these used 14 vCPU-minutes."]}}